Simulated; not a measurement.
{"formula": "W2C", "space_group": "Pbcn", "property": "surface energy and work function", "of": {"face": "(0 1 0)", "termination": "W2C, with W2C at 1.49 Å beneath it as cut"}, "method": {"name": "r²SCAN on a slab", "program": "dft", "known_error": "In our r²SCAN tests, work functions were 0.2 eV too low on average and up to 0.7 (37 faces of 16 crystals), and five elements' mean surface energies within 21% of measurement; compounds' are untested."}, "notes": ["The surface stress is rough: in our test on one face of a metal, it went from 0.8 to 1.9 N/m with the mesh and the thickness.", "The cut breaks 48.9 W–W (2.94 to 3.04 Å) and 16.3 W–C (2.12 Å) bonds per nm², for the two new faces together.", "The slab is bare and stoichiometric. A learned potential (PET-OMat) chose its cut and starting positions, from which r²SCAN relaxed it. A reconstruction may have been missed, and no other thickness was tried.", "The values leave out spin–orbit coupling."], "values": {"surface_energy_J_per_m2": 3.24, "work_function_eV": 4.34, "tensile_surface_stress_averaged_over_directions_N_per_m": -0.1, "outer_atoms_move_out_from_slab_middle_A": {"W": -0.24, "C": 0.1}}, "measured": ["Measured on W2C (phase not stated): work function 4.58 eV (Richardson value, A = 190 A/cm2K2, thermionic emission).", "Measured on W2C (phase not stated): work function 4.58 eV (thermionic emission)."], "structure": {"cell": {"a": 4.717, "b": 6.081, "c": 5.205}, "sites": [["W", "8d", 0.2443, 0.1236, 0.081], ["C", "4c", 0, 0.379, 0.25]], "relaxed_in": "r²SCAN", "starting_structure": "a calculated one from the Materials Project", "slab": {"atoms": 24, "thickness_A": 12.2, "surface_cell": {"a": 4.72, "b": 5.2, "gamma": 90.0}}}, "ground_state": {"method": "r²SCAN", "program": "dft", "energy_above_hull_meV_per_atom": 110, "magnetic_order": "none"}, "notes_on_the_results": {"notes": ["Another cut of this face gives 3.5 J/m²."]}, "run_times": {"this_property": ["The learned potential PET-OMat, screening and relaxations of candidate slabs, 3 runs (at most 112 atoms): from 42 s (1 face) to 3.3 min (14 faces) on 16 vCPUs, summing to 4.8 min.", "r²SCAN relaxation in a fixed cell, 6 runs (cell with vacuum): from 56 s (24 atoms, 56 k-points, 5 steps) to 12 min (48 atoms, 30 k-points, 7 steps) on 16 vCPUs (AMD EPYC), summing to 33 min.", "r²SCAN single point, 11 runs: from 10 s (12 atoms, 1,452 k-points) to 1.8 min (48 atoms, 54 k-points, cell with vacuum) on 16 vCPUs, summing to 8.1 min.", "Together these used 12 vCPU-hours.", "These runs were for 6 cuts of its faces together."]}}